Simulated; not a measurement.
{"formula": "CaTi2O5", "space_group": "Cmcm", "property": "effective masses", "method": {"name": "r²SCAN without spin–orbit coupling or phonons, as the bare bands' conductivity masses, averaged over each edge's carriers at 300 K", "program": "The DFT code and BoltzTraP2 26.3.1", "known_error": "In our tests against HSE06 with spin–orbit coupling, r²SCAN's mean masses were 8% off for the electrons of 12 semiconductors and 13% off for the holes of nine, which were mostly too light."}, "notes": ["A carrier's mass is the harmonic mean over directions.", "The distance to the next band is the least at one k-point, among the states within 0.1 eV of the edge.", "Coordinates of k are in the reciprocal axes of the conventional cell.", "The remaining notes are on the crystal's structure and ground state.", "In a wide-gap oxide of Ti, V, Nb, Ta, Mo or W, the gap in r²SCAN is typically 0 to 15% below the measured edge of absorption, by our tests."], "values": {"electron_mass_mₑ": 1.5, "electron_masses_by_direction_mₑ": {"along a": 0.92, "along c": 1.1, "along b": 42}, "electron_density_of_states_mass_mₑ": 2.6, "effective_density_of_conduction_states_at_300_K_per_cm3": 1.1e+20, "conduction_bottom_at": "zone-boundary point k = (0, 1, 0)", "distance_to_the_next_conduction_band_eV": 0.4, "hole_mass_mₑ": 2.1, "hole_masses_by_direction_mₑ": {"along c": 0.98, "along b": 4.2, "along a": 5.8}, "hole_density_of_states_mass_mₑ": 2.6, "effective_density_of_valence_states_at_300_K_per_cm3": 1.1e+20, "valence_top_at": "Γ", "distance_to_the_next_valence_band_eV": 0.37}, "structure": {"cell": {"a": 3.769, "b": 11.017, "c": 11.428}, "sites": [["Ca", "4c", 0, 0.095, 0.25], ["Ti", "8f", 0, 0.2065, 0.5973], ["O", "4c", 0, 0.7126, 0.25], ["O", "8f", 0, 0.0567, 0.6201], ["O", "8f", 0, 0.2378, 0.0758]], "relaxed_in": "r²SCAN", "starting_structure": "a calculated one from the Materials Project"}, "ground_state": {"method": "r²SCAN", "program": "dft", "energy_above_hull_meV_per_atom": 108, "magnetic_order": "none"}, "notes_on_the_results": {"notes": ["The remaining notes are on the crystal's structure and ground state.", "The crystal lies 108 meV per atom above another structure of this formula, one built by analogy with a form of CaGe₂O₅, in space group Pbam."]}, "run_times": {"this_property": ["r²SCAN single point with band energies (16 atoms, 40 k-points, bands at 54 k-points): 15 s on 4 vCPUs (AMD EPYC).", "r²SCAN single point with band energies, 5 runs (16 atoms, 40 k-points): from 11 s (bands at 93 k-points) to 27 s (bands at 320 k-points) on 16 vCPUs (AMD EPYC), summing to 86 s.", "BoltzTraP2, band interpolation and Boltzmann transport (16 atoms, 6 bands, 606 irreducible k-points): 16 s on 4 vCPUs (Intel Xeon).", "Together these used 25 vCPU-minutes."]}}